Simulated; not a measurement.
{"formula": "Mg3(BO3)(OH)3", "space_group": "P6_3/m", "property": "dielectric response", "method": {"name": "r²SCAN perturbation theory, at 0 K", "program": "dft"}, "notes": ["Harmonic stretches of bonds to H lie several per cent above the real ones.", "Any group that turns in the real crystal, and would add to the static permittivity, is held here in one orientation.", "The indices and the reflectance, at normal incidence, hold well below the gap and above the vibrations, and the polarisability is by Clausius and Mossotti's relation. A single permittivity is a mean over directions, and the single index and the reflectance follow from the mean electronic permittivity. The principal indices are listed lowest first, and the birefringence is their spread.", "Tensors have x along a and y in the plane of a and b, and a Born tensor is that of the atom at its site's listed position, with a row for each direction of the field. An element's sites are numbered in the structure's order.", "The listed frequencies are harmonic, at Γ and transverse, with each degenerate set given once. Stability away from Γ wasn't calculated.", "The remaining notes are on the crystal's structure and ground state.", "The gap in r²SCAN is typically 20 to 30% too narrow, by our tests."], "structure": {"cell": {"a": 9.013, "c": 3.15}, "sites": [["Mg", "6h", 0.3767, 0.0336, 0.25], ["H", "6h", 0.1712, 0.1667, 0.25], ["B", "2c", "1/3", "2/3", 0.25], ["O", "6h", 0.1572, 0.6013, 0.25], ["O", "6h", 0.292, 0.2064, 0.25]], "relaxed_in": "r²SCAN", "starting_structure": "a calculated one from the Materials Project"}, "values": {"static_permittivity": 8.0, "electronic_permittivity": 2.62, "ionic_permittivity": 5.39, "refractive_index": 1.62, "principal_refractive_indices": [1.598, 1.627, 1.627], "birefringence": 0.029, "reflectance_below_the_gap": 0.056, "electronic_polarisability_Å3_per_formula_unit": 9.26, "static_permittivity_tensor": [[6.49, 0, 0], [0, 6.49, 0], [0, 0, 11.0]], "electronic_permittivity_tensor": [[2.65, 0, 0], [0, 2.65, 0], [0, 0, 2.55]], "born_charges_e": [{"site": "Mg", "mean": 2.05, "tensor": [[2.01, 0, 0], [0.02, 2.09, 0], [0, 0, 2.06]]}, {"site": "H", "mean": 0.35, "tensor": [[0.27, -0.2, 0], [-0.22, 0.32, 0], [0, 0, 0.46]]}, {"site": "B", "mean": 2.03, "tensor": [[2.67, -0.02, 0], [0.02, 2.67, 0], [0, 0, 0.73]]}, {"site": "O1", "mean": -1.72, "tensor": [[-2.35, -0.35, 0], [-0.36, -1.54, 0], [0, 0, -1.28]]}, {"site": "O2", "mean": -1.36, "tensor": [[-1.17, 0.22, 0], [0.21, -1.42, 0], [0, 0, -1.49]]}], "infrared_active_frequencies_cm-1": [213, 256, 308, 353, 388, 445, 451, 627, 738, 786, 1217, 3804], "permittivity_that_each_adds": [0.25, 0.07, 2.49, 0.21, 1.37, 0.49, 0.03, 0.03, 0.06, 0.18, 0.2, 0.0], "other_optical_frequencies_cm-1": [143, 152, 175, 175, 182, 224, 250, 260, 267, 273, 275, 299, 343, 346, 348, 356, 381, 388, 399, 414, 420, 517, 526, 532, 542, 630, 699, 729, 737, 768, 772, 830, 935, 938, 1314, 3795, 3801, 3803], "highest_polar_longitudinal_frequency_cm-1": 3806}, "ground_state": {"method": "r²SCAN", "program": "dft", "energy_above_hull_meV_per_atom": 11, "magnetic_order": "none"}, "notes_on_the_results": {"notes": ["Of the 5.39 that the ions add to the mean permittivity, 2.49 comes from the vibration at 308 cm⁻¹ (kinetic energy 42% Mg, 32% O and 20% H), 1.37 from that at 388 cm⁻¹ (46% O, 41% Mg and 11% H) and 0.49 from that at 445 cm⁻¹ (68% O and 23% Mg). The lowest vibration that adds 0.1 or more is at 213 cm⁻¹ (85% O), and adds 0.25. The polar vibrations' mean frequency, weighted by what each adds and taken over inverse squares, is 339 cm⁻¹.", "The lowest optical vibration's kinetic energy is 52% O and 47% Mg, and the highest one's 94% H.", "The structure's symmetry forbids piezoelectricity."], "on_the_method": {"known_error": "In our tests against measurements, in r²SCAN, electronic permittivities of main-group and closed-shell compounds were typically 4% too high (65 crystals), and static ones under 20 were 4% off (85, mostly measured at room temperature), but no tested crystal was molecular or hydrogen-bonded."}}, "run_times": {"this_property": ["r²SCAN DFPT Γ-point phonons, permittivity and Born charges with their ground state (26 atoms, 63 k-points, further k-points of its own for the field's response): 34 s on 16 vCPUs (AMD EPYC)."]}}